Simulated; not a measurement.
{"formula": "Mn6OF11", "space_group": "Cm", "property": "orbital make-up of the electronic states", "method": {"name": "r²SCAN+U (U = 1.7 eV on Mn), with Löwdin's projections of the states", "program": "our DFT code", "known_error": "In our tests on eleven compounds of Cr to Ni, VASP's U, which acts on other orbitals than our DFT code's, gave the d states 1 to 9 points more of the valence edge, in one made the lowest empty state another band's, and moved the d states' centre up by up to 0.4 eV and the anion's p down by up to 0.6 in the five where those were compared, while another choice of orbitals often changes a share by 10 to 60% of itself."}, "notes": ["Our DFT code projects the states on free atoms' orbitals, made orthogonal by Löwdin's method, and our own script averages over energy, so counts and shares are approximate.", "A shell's centre is the mean energy of the middle 80% of its filled states, over all its element's atoms, and its marks are the means around their 10% and 90% points. Its count includes its share of the bonds, so a formally empty shell has one too.", "What a shell has below the lowest energy that is counted, as in the 2s bands of N, O and F, is left out, so its count can be short.", "Energies are from the valence-band top, and states are counted down to −12 eV. A shell may have gaps between its marks, so its centre is a mean and needn't be a level. Weight in a distant band can pull a mark far out, and the centre too.", "The U lowers the filled states of the shell that it acts on and raises the empty ones, so these figures depend on its size.", "The shares of the highest filled and the lowest empty state are means over any states that are degenerate with them. Those within 0.3 eV can differ, since a flatter band nearby can outweigh that state.", "The rest of the states lies in shells that aren't named, such as most elements' outer s, or in no orbital, as between the atoms. Most metals' empty p shells aren't projected on, so their neighbours' counts and shares take in part of that weight.", "The remaining notes are on the crystal's structure and ground state.", "In our tests on five chlorides and bromides, the gap in r²SCAN with a U was up to 1.5 eV too narrow. We have tested no fluoride, whose gap may be several eV too narrow.", "r²SCAN+U can choose the wrong magnetic order, or give one to a crystal that really has none."], "caution": "The crystal's structure or ground state is in some doubt; see the notes after the results.", "values": {"filled_shells": {"Mn 3d": {"electrons_per_atom": 5.1, "centre_eV": -2.76, "lower_mark_eV": -6.1, "upper_mark_eV": -1.0}, "O 2p": {"electrons_per_atom": 5.1, "centre_eV": -3.18, "lower_mark_eV": -5.6, "upper_mark_eV": -0.7}, "F 2p": {"electrons_per_atom": 5.7, "centre_eV": -5.35, "lower_mark_eV": -6.7, "upper_mark_eV": -3.4}}, "shares_within_0.3_eV_of_the_valence_band_top_percent": {"Mn 3d": 53, "O 2p": 32, "F 2p": 12, "the rest": 4}, "shares_within_0.3_eV_of_the_conduction_band_bottom_percent": {"Mn 3d": 52, "O 2p": 28, "F 2p": 12, "the rest": 8}, "shares_of_the_highest_filled_state_percent": {"Mn 3d": 52, "O 2p": 31, "F 2p": 14, "the rest": 3}, "shares_of_the_lowest_empty_state_percent": {"Mn 3d": 53, "O 2p": 28, "F 2p": 10, "the rest": 9}, "other_spins_edge_below_the_valence_band_top_eV": 0.73, "other_spins_edge_above_the_conduction_band_bottom_eV": 2.56, "top_and_bottom_have_opposite_spins": false}, "structure": {"cell": {"a": 9.39, "b": 6.897, "c": 7.513, "beta": 109.56}, "sites": [["Mn", "2a", 0, 0, 0], ["Mn", "2a", 0.0031, 0, 0.469], ["Mn", "2a", 0.3152, 0, 0.323], ["Mn", "2a", 0.3309, 0, 0.8152], ["Mn", "2a", 0.6614, 0, 0.1443], ["Mn", "2a", 0.669, 0, 0.6349], ["O", "2a", 0.0909, 0, 0.288], ["F", "2a", 0.2311, 0, 0.0215], ["F", "2a", 0.438, 0, 0.6157], ["F", "2a", 0.5509, 0, 0.3421], ["F", "2a", 0.7628, 0, 0.9338], ["F", "2a", 0.908, 0, 0.6724], ["F", "4b", 0.1621, 0.1929, 0.6383], ["F", "4b", 0.3328, 0.3098, 0.3214], ["F", "4b", 0.498, 0.1979, 0.9751]], "relaxed_in": "r²SCAN+U (U = 1.7 eV on Mn)", "starting_structure": "a calculated one from the Alexandria database"}, "ground_state": {"method": "r²SCAN+U", "program": "our DFT code", "energy_above_hull_meV_per_atom": 28, "magnetic_order": "ferrimagnetic"}, "notes_on_the_results": {"notes": ["The remaining notes are on the crystal's structure and ground state.", "Another structure of this formula, one from the Materials Project in space group P-1, lies 17 meV per atom below the crystal.", "The electrons with a U may settle in several states, and this is the lowest that a search found in this cell."]}, "run_times": {"this_property": ["Our DFT code, r²SCAN+U single point with density of states (18 atoms, 144 k-points, 800-point k-mesh for the density of states, spin-polarised): 2.8 min on 16 vCPUs (AMD EPYC)."]}}